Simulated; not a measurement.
{"formula": "Mn2Co2NiPtGa2", "space_group": "P-4m2", "property": "magnetocrystalline anisotropy and orbital moments", "method": {"name": "r²SCAN with spin–orbit coupling, in the projected form, by second variation, summed by tetrahedra, without the spins' canting", "program": "dft", "known_error": "On 20 ferromagnetic metals in our tests, given their measured structures and orders, it had the measured easy direction for 16 and the anisotropy constant within a factor of two for 10, but another order can reverse its sign. r²SCAN has no unique form for spins that can tilt. On 60 random magnets with small cells, in the DFT code but with smearing, older PAW data and coarser k-meshes, the spin–orbit part in its multicollinear form, which we trust less, differed from the projected form's by a median of 21%, and had the other sign for 6."}, "notes": ["With so heavy an element, second variation can be a third off a self-consistent result.", "The anisotropy is for 0 K, and includes the dipolar energy. We haven't tested the orbital moments against measurements.", "An element's sites are numbered as they come in the structure.", "The remaining notes are on the crystal's structure and ground state.", "r²SCAN can give a metal moments that are too large, or that the real one lacks, and can choose the wrong order."], "caution": "Some of these results are doubtful; see the notes after them.", "values": {"anisotropy_constant_MJ_per_m3": -0.12, "anisotropy_energy_meV_per_magnetic_atom": -0.014, "easy_plane_at_right_angles_to": "c", "direction_is_clear_of_the_k_point_error": false, "spin_magnetisation_T": 1.18, "orbital_moments_μB": {"spins along c": {"Mn": 0.024, "Co1": 0.041, "Co2": 0.027, "Ni": 0.023, "Pt": 0.021}, "spins along a": {"Mn": 0.025, "Co1": 0.03, "Co2": 0.039, "Ni": 0.024, "Pt": 0.023}}}, "structure": {"cell": {"a": 4.132, "c": 5.908}, "sites": [["Mn", "2g", 0, 0.5, 0.2384], ["Co", "1a", 0, 0, 0], ["Co", "1c", 0.5, 0.5, 0.5], ["Ni", "1b", 0.5, 0.5, 0], ["Pt", "1d", 0, 0, 0.5], ["Ga", "2g", 0, 0.5, 0.7613]], "relaxed_in": "r²SCAN", "starting_structure": "a calculated one from the Open Quantum Materials Database"}, "ground_state": {"method": "r²SCAN", "program": "dft", "energy_above_hull_meV_per_atom": 0, "magnetic_order": "ferromagnetic"}, "notes_on_the_results": {"notes": ["Spin–orbit coupling is added to the collinear state by second variation. In r²SCAN the spin moments within atomic spheres are Mn 3.49, Co1 1.40, Co2 1.45, Ni 0.58, Pt 0.20, Ga −0.06 μB. The magnetic atoms are taken to be those of Mn, Co1, Co2 and Ni.", "The spins come out lying in the plane at right angles to c. Along c they cost 0.0145 meV per magnetic atom more, so K = −0.115 MJ/m³, to within about 0.068 from the k-points and how they are summed. K is too near its error, so which direction is easier isn't settled.", "In meV per magnetic atom, the energy along a less that along c is made of −0.0156 from spin–orbit coupling in second variation with smearing, +0.0014 from removing the smearing and −0.0003 from the dipolar fields between the atoms (without a sample's shape). Half the change in each element's spin–orbit energy is Mn −0.0013, Co +0.0077, Ni −0.0054, Pt −0.0138, Ga +0.0020. That splits what two elements cause together equally between them, and would add up to the first part if second order were exact.", "Orbital moments are means over a site's atoms, projected on orthogonalised (Löwdin) atomic orbitals, in second variation, and positive where parallel to the atom's spin.", "The anisotropy field 2|K|/M would be 0.246 T, but no field, magnetic hardness or energy product is given as a value, since K's sign isn't settled.", "The dipolar part is summed over the spin density of the run without spin–orbit coupling. It leaves out each atom's field on itself, taking an atom to be all the points that lie nearest to it. With touching spheres as the atoms, it would be −0.0002 meV per magnetic atom, in place of −0.0003.", "In its projected form, r²SCAN sees the spin density only along the direction that is being tested, so a tilt of the spins away from that direction has no exchange field. Symmetry lets the spins cant when they lie along some of these directions. The projected form leaves out the energy of that canting, which can exceed the whole anisotropy, and reverse its sign.", "The finest k-mesh has 15,309 points. The directions' energies are summed on it by tetrahedra, which have no smearing but converge more slowly with the k-mesh. The density, the spin and orbital moments and the elements' shares have a Gaussian smearing of 0.1 eV. The PAW data and the cutoff, of 627 eV, are the defaults of the DFT code."]}, "run_times": {"this_property": ["r²SCAN single point (8 atoms, 567 k-points, spin-polarised): 36 s on 4 vCPUs (Intel Xeon).", "NumPy and SciPy, dipolar sum over the spin density: 4 s on 4 vCPUs (Intel Xeon).", "r²SCAN single point with force-theorem magnetic anisotropy, continued from the converged state, 2 runs (8 atoms, 567 k-points, spin-polarised): 6.6 min (4,536-point k-mesh for the non-self-consistent bands) and 15 min (15,309-point k-mesh for the non-self-consistent bands) on 4 vCPUs (Intel Xeon).", "Together these used 88 vCPU-minutes."]}}